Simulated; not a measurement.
{"formula": "C16H8O3", "space_group": "P-1", "property": "Bader charges", "method": {"name": "r²SCAN+rVV10, with Bader's analysis of the density", "program": "our DFT code", "known_error": "In our tests on over 100 crystals, our DFT code's and VASP's mean charges of an element differed by 0.01 e in the median, and by about 0.3 e at most, in perchlorates, where our DFT code's match a calculation with all the electrons."}, "notes": ["Sites are numbered by element in the order of the structure's list, and are given only where an element's atoms differ by 0.05 e or more.", "A Bader charge is not an oxidation state: in a salt it's usually smaller, and in an alloy it also counts how the atoms share the space.", "Our own script averages the atoms' charges, and gives any maximum of the density on a bond between two like atoms of a non-metal or metalloid to those atoms.", "The remaining notes are on the crystal's structure and ground state.", "In a crystal of molecules, the gap in r²SCAN+rVV10 was typically 35 to 45% narrower than by G₀W₀ in our tests."], "values": {"mean_charges_e": {"C": 0.17, "H": 0.09, "O": -1.17}, "charges_of_unlike_sites_e": {"C1": 1.56, "C2": -0.22, "C3": 0.08, "C4": 1.58, "C5": -0.01, "C6": -0.04, "C7": -0.03, "C8": -0.15, "C9": 0.01, "C10": -0.02, "C11": -0.04, "C12": -0.03, "C13": 0.11, "C14": 0.0, "C15": 0.02, "C16": -0.03, "H1": 0.11, "H2": 0.06, "H3": 0.12, "H4": 0.09, "H5": 0.05, "H6": 0.13, "H7": 0.07, "H8": 0.08, "O1": -1.1, "O2": -1.2, "O3": -1.19}, "mean_basin_volumes_Å3": {"C": 10.2, "H": 6.4, "O": 17.8}}, "structure": {"cell": {"a": 6.926, "b": 7.253, "c": 11.313, "alpha": 87.85, "beta": 78.6, "gamma": 82.28}, "sites": [["C", "2i", 0.0176, 0.1385, 0.2141], ["C", "2i", 0.091, 0.5937, 0.2128], ["C", "2i", 0.1017, 0.3062, 0.7614], ["C", "2i", 0.1622, 0.7344, 0.6099], ["C", "2i", 0.1762, 0.779, 0.8089], ["C", "2i", 0.183, 0.2602, 0.6404], ["C", "2i", 0.2155, 0.2564, 0.8503], ["C", "2i", 0.254, 0.5035, 0.2037], ["C", "2i", 0.2539, 0.7708, 0.9131], ["C", "2i", 0.2863, 0.701, 0.702], ["C", "2i", 0.3755, 0.1718, 0.6095], ["C", "2i", 0.4065, 0.1636, 0.8179], ["C", "2i", 0.4441, 0.4039, 0.2008], ["C", "2i", 0.4447, 0.6791, 0.9065], ["C", "2i", 0.4757, 0.6087, 0.6934], ["C", "2i", 0.4883, 0.123, 0.6978], ["H", "2i", 0.0932, 0.2968, 0.5727], ["H", "2i", 0.1534, 0.2908, 0.9438], ["H", "2i", 0.1721, 0.8358, 0.9959], ["H", "2i", 0.3606, 0.9455, 0.3262], ["H", "2i", 0.4379, 0.1425, 0.5156], ["H", "2i", 0.4402, 0.4561, 0.389], ["H", "2i", 0.4944, 0.1211, 0.8858], ["H", "2i", 0.4882, 0.3312, 0.0145], ["O", "2i", 0.0182, 0.1661, 0.3361], ["O", "2i", 0.1608, 0.0604, 0.1492], ["O", "2i", 0.1941, 0.6906, 0.5062]], "relaxed_in": "r²SCAN+rVV10", "starting_structure": "a measured one from the Crystallography Open Database"}, "ground_state": {"method": "r²SCAN+rVV10", "program": "our DFT code", "energy_above_hull_meV_per_atom": 292, "magnetic_order": "none"}, "notes_on_the_results": {"notes": ["The basins leave out 3% of the cell, where the density is under 0.001 electrons per bohr³.", "The remaining notes are on the crystal's structure and ground state.", "Its volume ends 7% smaller than in the measured structure from which it began. The calculation leaves out thermal and zero-point expansion."]}, "run_times": {"this_property": ["Our DFT code, r²SCAN+rVV10 single point with Bader charges (54 atoms, 80 k-points): 39 s on 16 vCPUs (AMD EPYC)."]}}